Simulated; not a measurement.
{"material": "amorphous Hf₆₃Ta₁₆La₁₄Sc₇ oxide", "family": "amorphous high-κ oxides", "design": {"base": "Hf", "second": "La", "second_percent": 14, "third": "Ta", "third_percent": 16, "fourth": "Sc", "fourth_percent": 7, "nitrogen": 0}, "nominal_atomic_percent": {"Hf": 21.18, "La": 4.71, "O": 66.39, "Sc": 2.35, "Ta": 5.38}, "method": "One cell of this glass, which learned potentials quenched from the melt and DFT then relaxed. One cell's values scatter about the glass's. Springs kept the hot anions from pairing. So fast a quench leaves more disorder than a real glass has, and the composition may really crystallise or unmix. VASP then calculated the cells in r²SCAN+rVV10 at one k-point, without spin. A cell counts as relaxed if no force is over 0.15 eV/Å. A learned potential proposes how the ions follow a strain or a field, and directions in which it slides are pinned. That can leave one cell's modulus a fifth too high. The moduli are Voigt's averages, an upper bound. Neighbours are counted within 1.32 times the cation's usual distance to its three nearest anions, and their means are over the cations. The mean bond length averages each kind of bond's median. The formation energy is from the elements' crystals and molecules, whose runs had their own cutoff and k-meshes, with no correction. The electrons' responses are plain r²SCAN's. The spectrum is of independent electrons on a finer mesh, with the empty bands raised by HSE06's shift. Tauc's line is fitted where α is 30,000 to 200,000 per cm, and no gap is given where it ends well below the cells' lowest transitions. The index is at 633 nm, from ε∞ in a finite field, with that spectrum's dispersion.", "check_against_measurements": {"summary": "Against measurements on dense films and bulk glasses of oxides and oxynitrides, this method's mean error, and its root-mean-square error in a change, were: density 1% low and 5% (45 cases); Young's modulus 18% low and 21% (29 cases); index 1% high and 3% (34 cases); dielectric constant κ 3% low and 37% (76 cases); Tauc gap 13% low and 23% (31 cases, and 1 with no value). Over amorphous materials of all sorts, they were 1% high and 2% for 50 bond lengths, and 1% high and 13% for 53 coordination numbers. No formation energy or thermal conductivity was compared.", "properties": {"density": {"bar": "met", "least_change_taken_as_resolved": "12%"}, "Young's modulus": {"bar": "missed, with an error in a change of 21% (23% among films), against a bar of 11% and 64% for predicting no change", "least_change_taken_as_resolved": "26%"}, "refractive index": {"bar": "missed, with an error in a change of 4.1% among films, against a bar of 3.5% and 19% for predicting no change", "least_change_taken_as_resolved": "7%"}, "dielectric constant κ": {"bar": "missed, with an error in a change of 37% (45% among films), against a bar of 15% and 90% for predicting no change", "least_change_taken_as_resolved": "57%"}, "Tauc gap": {"bar": "missed, with an error in a change of 23%, against a bar of 9% and 39% for predicting no change", "least_change_taken_as_resolved": "26%"}, "mean bond length": {"bar": "missed, with an error in a change of 2.7% among films, against a bar of 2% and 22% for predicting no change", "least_change_taken_as_resolved": "4%"}, "mean coordination number": {"bar": "missed, with an error in a change of 13% (15% among films), against a bar of 10% and 69% for predicting no change", "least_change_taken_as_resolved": "17%"}}}, "atoms_in_the_cell": {"Hf": 21, "La": 5, "O": 65, "Sc": 2, "Ta": 5}, "density_g_per_cm3": 8.513, "youngs_modulus_gpa": 129.444, "mean_coordination": 6.515, "mean_bond_length_angstrom": 2.178, "formation_energy_ev_per_atom": -3.651, "static_dielectric_constant": 20.601, "refractive_index": 2.104, "tauc_gap_ev": 5.179, "bulk_modulus_gpa": 125.405, "shear_modulus_gpa": 48.738, "electronic_dielectric_constant": 4.292, "hse06_gap_between_levels_at_gamma_ev": 4.802, "failures": [], "structure_from_the_learned_potential": {"cubic_cell_side_angstrom": 10.846, "positions_angstrom": {"Hf": [[10.267, 7.883, 6.598], [10.677, 5.398, 4.273], [7.38, 8.53, 3.331], [8.827, 10.834, 6.705], [7.959, 6.129, 7.619], [1.748, 3.868, 7.447], [7.031, 4.422, 10.352], [1.24, 4.694, 1.199], [9.992, 2.055, 9.653], [9.171, 3.185, 1.83], [2.551, 8.3, 0.224], [10.635, 0.036, 3.997], [5.113, 6.956, 9.627], [3.808, 3.966, 10.371], [7.1, 5.003, 3.959], [9.208, 6.511, 1.498], [4.912, 10.348, 10.486], [0.814, 6.575, 9.267], [1.302, 8.306, 3.21], [4.334, 6.871, 2.28], [2.2, 2.947, 4.332]], "La": [[8.338, 8.964, 9.743], [2.828, 7.083, 6.282], [4.049, 9.863, 4.114], [1.659, 0.824, 1.174], [9.198, 3.203, 6.417]], "O": [[5.196, 4.859, 9.074], [8.463, 10.196, 3.198], [2.835, 3.309, 1.168], [4.585, 8.319, 0.315], [8.917, 1.461, 8.109], [8.974, 4.024, 4.09], [2.786, 10.076, 10.061], [8.344, 8.27, 1.209], [6.359, 3.151, 3.75], [1.161, 5.767, 7.515], [5.869, 8.845, 9.089], [10.31, 4.776, 2.269], [10.61, 6.012, 0.112], [10.14, 1.161, 5.643], [3.197, 7.558, 3.898], [5.31, 5.659, 3.394], [1.19, 8.332, 7.58], [2.387, 0.038, 7.573], [3.447, 4.875, 6.527], [9.683, 9.405, 5.386], [4.304, 8.864, 6.49], [5.551, 8.428, 2.67], [9.704, 1.383, 2.514], [6.977, 5.031, 5.945], [1.938, 4.901, 10.051], [6.972, 10.426, 7.429], [2.257, 6.684, 1.483], [10.585, 7.092, 2.833], [0.713, 7.132, 5.103], [7.242, 6.482, 9.838], [9.427, 6.005, 6.093], [0.698, 0.719, 9.708], [10.108, 9.855, 8.074], [3.2, 2.877, 8.674], [5.56, 3.173, 0.233], [2.46, 2.318, 6.258], [0.04, 3.259, 8.317], [8.13, 6.706, 3.47], [4.181, 0.722, 1.061], [0.254, 9.855, 2.29], [1.281, 1.469, 3.464], [5.802, 0.526, 3.484], [9.762, 6.948, 8.53], [1.493, 9.766, 4.569], [6.574, 8.861, 5.118], [3.048, 7.19, 9.31], [7.579, 1.405, 5.62], [0.737, 8.534, 10.125], [2.706, 9.304, 1.972], [8.6, 3.156, 10.66], [1.649, 4.658, 3.337], [5.252, 2.669, 6.671], [4.586, 0.503, 5.856], [6.761, 10.391, 0.489], [7.772, 4.296, 8.408], [5.839, 6.795, 7.499], [0.622, 3.977, 5.578], [7.795, 4.93, 1.473], [0.142, 2.904, 0.678], [4.68, 5.749, 0.482], [9.256, 0.285, 0.002], [7.36, 1.946, 1.74], [3.999, 2.38, 3.787], [8.073, 8.164, 7.251], [4.813, 0.687, 8.877]], "Sc": [[5.198, 2.148, 2.057], [5.297, 4.612, 7.074]], "Ta": [[5.893, 1.744, 4.946], [6.113, 8.816, 6.987], [1.2, 9.997, 8.725], [3.829, 1.352, 7.434], [8.195, 0.304, 1.549]]}}, "structure_relaxed_by_dft": {"cubic_cell_side_angstrom": 10.811, "positions_angstrom": {"Hf": [[10.253, 7.858, 6.582], [10.619, 5.39, 4.246], [7.383, 8.499, 3.355], [8.783, 10.8, 6.679], [7.949, 6.119, 7.585], [1.74, 3.871, 7.407], [6.985, 4.403, 10.331], [1.203, 4.684, 1.189], [9.965, 2.069, 9.624], [9.121, 3.15, 1.841], [2.534, 8.283, 0.227], [10.616, 0.039, 4.004], [5.09, 6.928, 9.62], [3.771, 3.938, 10.347], [7.071, 4.971, 3.913], [9.142, 6.484, 1.479], [4.91, 10.31, 10.457], [0.815, 6.552, 9.23], [1.274, 8.268, 3.189], [4.324, 6.836, 2.278], [2.207, 2.958, 4.306]], "La": [[8.331, 8.951, 9.701], [2.829, 7.062, 6.238], [4.016, 9.842, 4.068], [1.65, 0.824, 1.163], [9.162, 3.194, 6.395]], "O": [[5.161, 4.843, 9.074], [8.42, 10.192, 3.257], [2.788, 3.287, 1.17], [4.565, 8.28, 0.349], [8.895, 1.455, 8.084], [8.942, 3.985, 4.06], [2.789, 10.035, 10.006], [8.349, 8.309, 1.258], [6.385, 3.11, 3.687], [1.136, 5.768, 7.457], [5.837, 8.814, 9.078], [10.237, 4.776, 2.245], [10.555, 5.995, 0.1], [10.103, 1.162, 5.627], [3.186, 7.542, 3.862], [5.257, 5.595, 3.403], [1.206, 8.303, 7.561], [2.373, 0.054, 7.528], [3.453, 4.865, 6.532], [9.662, 9.37, 5.369], [4.276, 8.848, 6.477], [5.559, 8.37, 2.676], [9.717, 1.353, 2.478], [6.959, 5.027, 5.902], [1.928, 4.894, 10.008], [6.943, 10.401, 7.442], [2.229, 6.681, 1.483], [10.543, 7.056, 2.797], [0.703, 7.121, 5.062], [7.23, 6.467, 9.864], [9.404, 5.977, 6.069], [0.721, 0.757, 9.649], [10.081, 9.811, 8.036], [3.186, 2.867, 8.639], [5.529, 3.152, 0.25], [2.463, 2.324, 6.224], [0.024, 3.294, 8.295], [8.127, 6.664, 3.458], [4.168, 0.707, 1.073], [0.194, 9.79, 2.295], [1.313, 1.456, 3.457], [5.8, 0.501, 3.463], [9.727, 6.926, 8.499], [1.5, 9.737, 4.551], [6.568, 8.819, 5.13], [3.041, 7.164, 9.285], [7.555, 1.401, 5.613], [0.722, 8.513, 10.094], [2.659, 9.324, 1.949], [8.561, 3.167, 10.62], [1.625, 4.662, 3.305], [5.245, 2.664, 6.642], [4.575, 0.494, 5.827], [6.765, 10.356, 0.449], [7.677, 4.291, 8.358], [5.819, 6.773, 7.499], [0.631, 3.965, 5.546], [7.719, 4.899, 1.503], [0.123, 2.907, 0.672], [4.645, 5.711, 0.497], [9.282, 0.263, 10.79], [7.369, 1.878, 1.705], [4.022, 2.388, 3.792], [8.053, 8.144, 7.227], [4.793, 0.687, 8.856]], "Sc": [[5.226, 2.121, 2.044], [5.314, 4.596, 7.077]], "Ta": [[5.869, 1.738, 4.921], [6.083, 8.787, 6.991], [1.202, 9.977, 8.693], [3.823, 1.357, 7.4], [8.227, 0.234, 1.543]]}}, "run_times": ["melt and quench on the learned potential PET-MAD-S 1.6 (with VASP's single points, to correct its pressure), 6 runs (98 to 104 atoms): 4,525 to 10,614 s each on 4 vCPUs (AMD EPYC, Intel Xeon).", "r²SCAN+rVV10 relaxation in VASP, 6 runs (98 to 104 atoms): 654 to 6,585 s each on 16 vCPUs (AMD EPYC, Intel Xeon).", "r²SCAN response to a field in VASP, 4 runs (98 to 99 atoms): 2,054 to 3,970 s each on 16 vCPUs (AMD EPYC, Intel Xeon).", "r²SCAN+rVV10 force constants in VASP, 4 runs (98 to 99 atoms): 854 to 1,722 s each on 16 vCPUs (AMD EPYC).", "r²SCAN+rVV10 elastic constants in VASP, 6 runs (98 to 104 atoms): 1,663 to 2,507 s each on 16 vCPUs (AMD EPYC, Intel Xeon).", "HSE06 levels in VASP, 4 runs (98 to 99 atoms): 253 to 327 s each on 16 vCPUs (AMD EPYC).", "r²SCAN optical spectrum in VASP, 4 runs (98 to 99 atoms): 1,098 to 1,216 s each on 16 vCPUs (AMD EPYC, Intel Xeon).", "r²SCAN response to a field in VASP (again, by damped steps, as the Born charges had missed their sum rule) (98 atoms): 3,024 s on 16 vCPUs (AMD EPYC)."]}